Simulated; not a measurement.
{"series": "Defects on Se's site in ZnSe, at a charge of −1, as scatterers of heat", "what_changes": "the guest", "about": "These values are gathered from the members' own records, and the series may have further members that aren't given here. A pair of members is compared in the methods that have both. The methods disagree on it if two put it in opposite orders, each by more than any stated margin, and it's otherwise too close to tell if one is within that margin. Signs are counted likewise. A percentage is null where the mean size is within the margin. Agreement between methods doesn't show that they're right.", "quantities": [{"quantity": "the thermal resistivity that 1e20 defects per cm³ add at 300 K, in m K/kW", "methods_and_checks": ["Each value is from VASP's force constants in that method, our T-matrix for one defect, and phono3py's Boltzmann equation, with our own sum over the three lowest branches. HSE06 and PBEsol take part of their force constants from r²SCAN, so the three aren't independent. Scattering by free carriers is left out, and for dopants that give them the measured added resistivity is typically four times r²SCAN's. For other impurities r²SCAN's is typically off by a factor of 1.6, either way. Both missed our pass mark of 1.5. Defects nearly always lower the conductivity, so the tally of signs says little here."], "members": [{"member": "B", "r²SCAN": 14.9, "HSE06": 16.7}, {"member": "N", "r²SCAN": 12.5, "HSE06": 13.4, "PBEsol": 11.1}, {"member": "P", "r²SCAN": 6.58, "HSE06": 7.01, "PBEsol": 5.26}, {"member": "As", "r²SCAN": 3.04, "HSE06": 3.47, "PBEsol": 2.44}, {"member": "Sb", "r²SCAN": 8.77, "HSE06": 9.41, "PBEsol": 8.08}], "agreement": {"all methods": {"on_each_member's_sign": {"agree": 5, "disagree": 0}, "on_each_pair's_order": {"agree": 10, "disagree": 0}}, "HSE06 against r²SCAN": {"on_each_member's_sign": {"agree": 5, "disagree": 0}, "on_each_pair's_order": {"agree": 10, "disagree": 0}, "mean_difference": 0.84, "mean_absolute_difference_as_percent_of_the_mean_size": 9.2, "mean_absolute_difference_in_changes_between_members_as_percent_of_their_mean_size": 10.8}, "PBEsol against r²SCAN": {"on_each_member's_sign": {"agree": 4, "disagree": 0}, "on_each_pair's_order": {"agree": 6, "disagree": 0}, "mean_difference": -1.0, "mean_absolute_difference_as_percent_of_the_mean_size": 13.0, "mean_absolute_difference_in_changes_between_members_as_percent_of_their_mean_size": 9.9}}}, {"quantity": "the fall in the conductivity, as a mean over directions, at 300 K with 1e20 defects per cm³, in per cent", "methods_and_checks": ["Each value is from VASP's force constants in that method, our T-matrix for one defect, and phono3py's Boltzmann equation, with our own sum over the three lowest branches. HSE06 and PBEsol take part of their force constants from r²SCAN, so the three aren't independent. Scattering by free carriers is left out, and for dopants that give them the measured added resistivity is typically four times r²SCAN's. For other impurities r²SCAN's is typically off by a factor of 1.6, either way. Both missed our pass mark of 1.5. Defects nearly always lower the conductivity, so the tally of signs says little here."], "members": [{"member": "B", "r²SCAN": 21.7, "HSE06": 23.0}, {"member": "N", "r²SCAN": 18.8, "HSE06": 19.3, "PBEsol": 17.1}, {"member": "P", "r²SCAN": 10.9, "HSE06": 11.1, "PBEsol": 9.0}, {"member": "As", "r²SCAN": 5.4, "HSE06": 5.8, "PBEsol": 4.4}, {"member": "Sb", "r²SCAN": 14.0, "HSE06": 14.4, "PBEsol": 13.1}], "agreement": {"margin": 1.0, "all methods": {"on_each_member's_sign": {"agree": 5, "disagree": 0}, "on_each_pair's_order": {"agree": 10, "disagree": 0}}, "HSE06 against r²SCAN": {"on_each_member's_sign": {"agree": 5, "disagree": 0}, "on_each_pair's_order": {"agree": 10, "disagree": 0}, "mean_difference": 0.56, "mean_absolute_difference_as_percent_of_the_mean_size": 4.0, "mean_absolute_difference_in_changes_between_members_as_percent_of_their_mean_size": 5.7}, "PBEsol against r²SCAN": {"on_each_member's_sign": {"agree": 4, "disagree": 0}, "on_each_pair's_order": {"agree": 6, "disagree": 0}, "mean_difference": -1.38, "mean_absolute_difference_as_percent_of_the_mean_size": 11.2, "mean_absolute_difference_in_changes_between_members_as_percent_of_their_mean_size": 8.5}}}, {"quantity": "the guest's mean stiffness against being moved alone, as a change in per cent from that of the atom that it replaces", "methods_and_checks": ["Each value is from VASP's force constants in that method, our T-matrix for one defect, and phono3py's Boltzmann equation, with our own sum over the three lowest branches. HSE06 and PBEsol take part of their force constants from r²SCAN, so the three aren't independent. Scattering by free carriers is left out, and for dopants that give them the measured added resistivity is typically four times r²SCAN's. For other impurities r²SCAN's is typically off by a factor of 1.6, either way. Both missed our pass mark of 1.5."], "members": [{"member": "B", "r²SCAN": -4.0, "HSE06": -8.0}, {"member": "N", "r²SCAN": 66.0, "HSE06": 69.0, "PBEsol": 63.0}, {"member": "P", "r²SCAN": 47.0, "HSE06": 47.0, "PBEsol": 44.0}, {"member": "As", "r²SCAN": 42.0, "HSE06": 41.0, "PBEsol": 38.0}, {"member": "Sb", "r²SCAN": 38.0, "HSE06": 38.0, "PBEsol": 34.0}], "agreement": {"margin": 2.0, "all methods": {"on_each_member's_sign": {"agree": 5, "disagree": 0}, "on_each_pair's_order": {"agree": 10, "disagree": 0}}, "HSE06 against r²SCAN": {"on_each_member's_sign": {"agree": 5, "disagree": 0}, "on_each_pair's_order": {"agree": 10, "disagree": 0}, "mean_difference": -0.4, "mean_absolute_difference_as_percent_of_the_mean_size": 4.1, "mean_absolute_difference_in_changes_between_members_as_percent_of_their_mean_size": 10.1}, "PBEsol against r²SCAN": {"on_each_member's_sign": {"agree": 4, "disagree": 0}, "on_each_pair's_order": {"agree": 6, "disagree": 0}, "mean_difference": -3.5, "mean_absolute_difference_as_percent_of_the_mean_size": 7.3, "mean_absolute_difference_in_changes_between_members_as_percent_of_their_mean_size": 4.5}}}]}